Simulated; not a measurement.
{"formula": "Zn4SeS3", "space_group": "P-43m", "property": "point defect", "of": {"defect": "N on Se's site"}, "method": {"name": "r²SCAN supercell at one k-point, searched from several starting structures in PBEsol, corrected for its size, and set against HSE06's band edges", "program": "VASP 6.6.1, with our DFT code for the band edges and the permittivity, and pydefect 0.10.1 for the correction", "known_error": "Twenty-four acceptors' levels were 0.26 eV from measured ones on average, and mostly too deep, and localised holes were up to 0.8 eV too deep; formation energies were 0.5 eV off for Schottky and Frenkel pairs, nearly all in halides, and a like calculation of neutral oxygen vacancies was 0.8 eV off."}, "notes": ["The remaining notes are on the crystal's structure and ground state.", "The gap in r²SCAN is typically 20 to 30% too narrow, by our tests."], "caution": "Some of these results are doubtful; see the notes after them.", "structure": {"cell": {"a": 5.459}, "sites": [["Zn", "4e", 0.2563, 0.2563, 0.2563], ["Se", "1a", 0, 0, 0], ["S", "3c", 0, 0.5, 0.5]], "relaxed_in": "r²SCAN", "starting_structure": "an ordered model of a disordered alloy, made by putting other elements into a structure from the Materials Project or the Crystallography Open Database and relaxing it with the learned potential PET-OMat"}, "values": {"host_band_gap_eV": 3.03, "stable_charges": [0, -1], "further_charges_may_be_stable": true, "transition_levels": [{"charges": "0/-1", "above_valence_band_eV": null, "below_conduction_band_eV": null}], "formation_energy_with_fermi_level_at_valence_band_top_eV": {"+2": 3.06, "+1": 2.96, "0": null, "-1": 3.01}, "formation_energy_with_fermi_level_in_mid_gap_eV": 1.49, "growth_for_these_energies": {"favours_the_defect": "most", "chemical_potentials_from_elements_at_0_K_eV": {"N": -1.03, "Se": -1.7}, "in_equilibrium_with": ["the phases into which the crystal would decompose, in its place", "N₂ gas at 1000 K and 1 bar", "elemental Zn", "solid ZnS from the Materials Project"]}, "unpaired_electrons": {"0": 1, "-1": 0}}, "ground_state": {"method": "r²SCAN", "program": "our DFT code", "energy_above_hull_meV_per_atom": 8, "magnetic_order": "none"}, "notes_on_the_results": {"notes": ["Charges from +3 to −1 were calculated, in a supercell of 48 atoms whose images lie 9.5 Å apart. There, at one mean-value k-point, away from Γ, VASP relaxed 19 defect structures with PBEsol, and then, with r²SCAN, the best at each charge that the defect held. A relaxation stops, often at its first step in the second functional, once it is predicted to gain under 4 meV more in the first or 8 meV in the second, and that gain is counted. One that runs out of steps may have up to 50 meV left. The size correction (after Kumagai and Oba) uses a static permittivity of 8.8.", "Aligned by the mean electrostatic potential, HSE06's valence-band top lies 0.42 eV below r²SCAN's, and its conduction-band bottom 0.20 eV above r²SCAN's, whose gap is 2.41 eV with the supercell's settings. Unless it is said below, a deep level stays put while those edges move, so its depth changes by that edge's shift.", "With r²SCAN, VASP also ran the states that are stable or nearly so in a larger supercell, of 96 atoms whose images lie 13.4 Å apart, but at a charge of 0, a carrier that was held in the first cell didn't stay localised there. So they all keep the first cell's energies, of which that state's is less sure than usual.", "It isn't known whether the defect can turn positive.", "At a charge of −1, it has 4 Zn at 1.97 Å, where Se had 4 Zn at 2.42 Å. At a charge of 0 the defect has the localised hole. 34% of its orbital is on one N, with 14% in all on two Zn nearby. The N's 4 bonds to Zn, of 1.97 Å, lengthen by between 0.04 and 0.08 Å.", "At a charge of +1 it or the atoms near it can rearrange, but the best such structure that was found misses being stable by 0.12 eV where it comes nearest: it has 1 S at 1.82 Å and 3 Zn at 2.01 to 2.05 Å, where Se had 4 Zn at 2.42 Å, and lies 1.1 Å off the site, and one S atom has moved 1.1 Å towards the defect's site.", "These energies put the crystal 8 meV per atom above its competing phases of other formulas, which is within the functional's error, so it is taken as level with them, which narrows the chemical potentials' range or fixes them.", "The following capture's numbers are only for information, and aren't settled, since the energy of one of its two charges isn't. At a charge of 0 the defect can capture an electron from the conduction-band bottom, which frees 2.86 eV. The atoms then move, by 2.1 amu^½ Å in mass-weighted distance, and give 0.30 eV to phonons, so the emission peaks at 2.56 eV. Of that relaxation, 0.13 eV is the correction for the cell's size, mostly for the ions' polarisation beyond it. The motion and its forces are only those within the cell. By the forces that set off that motion, the phonons' mean energy is 31 meV, and so the Huang–Rhys factor is 9.7. That makes the band 0.23 eV wide at half its height in the cold, and 0.31 eV at 300 K. The two states' parabolas cross 5.4 eV up, which is the classical barrier to capture without light. Any error in HSE06's gap passes into these energies.", "At a charge of 0 the hole was trapped only in the first supercell, so it may be shallow, and that charge's energy and levels aren't settled.", "These numbers aren't settled, and are only for information. With the Fermi level at the valence-band top, the formation energy came out at 2.84 eV at a charge of 0. A localised carrier's energy is from an orbital of the distorted cell without it, and moves with its band edge from r²SCAN to HSE06. Counted from the valence-band top, the runs put the level (0/−1) at 0.17 eV.", "N₂ is taken as no richer than at 1000 K and 1 bar, and all else is at 0 K. With the Fermi level less than 0.02 eV below the conduction-band bottom its energy is below zero, so it would form until it had pushed the Fermi level back.", "Only the nearest neighbours are listed, so longer bonds may be left out. HSE06 often makes so wide a gap too narrow, by a few tenths of an eV or, in the widest, by over 2 eV, so levels may lie further from one edge or both than is given, and one just inside the true gap may be missed. The edges' error also passes into the formation energies of charged states, and of those with a shallow or localised carrier."]}, "run_times": {"this_property": ["Our DFT code, r²SCAN single point (8 atoms, 54 k-points): 4 s on 4 vCPUs (AMD EPYC).", "Our DFT code, HSE06 single point with band energies (8 atoms, 54 k-points, bands at 1 k-point): 17 s on 16 vCPUs (AMD EPYC).", "Our DFT code, r²SCAN single point with band energies (8 atoms, 108 k-points, bands at 4 k-points): 7 s on 4 vCPUs (AMD EPYC).", "Our DFT code, r²SCAN DFPT Γ-point phonons, permittivity and Born charges with their ground state (8 atoms, 5×5×5 k-mesh, 5×5×5 k-mesh for the density and further k-points of its own for the field's response): 19 s on 16 vCPUs (AMD EPYC).", "pydefect, finite-size charge corrections, 28 runs: 2 to 3 s each on 4 vCPUs, summing to 65 s.", "Its runs, timed or not, include those on the perfect crystal, and any on an element, but not those behind its hull of competing phases."]}}